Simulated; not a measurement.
{"formula": "MgMnV2O6", "space_group": "C2/c", "property": "effective masses", "method": {"name": "r²SCAN+U without spin–orbit coupling or phonons, as the bare bands' conductivity masses, averaged over each edge's carriers at 300 K", "program": "The DFT code and BoltzTraP2 26.3.1"}, "notes": ["A carrier's mass is the harmonic mean over directions.", "The distance to the next band is the least at one k-point, among the states within 0.1 eV of the edge.", "A density-of-states mass is that of one band with both spins which would hold as many carriers.", "The moments are held in their order, which a real crystal may have lost at 300 K. Another order, even of nearly the same energy, can halve or double a heavy mass.", "These masses can depend strongly on the U, and with the same U two codes differed by a quarter in one of our tests. Real carriers in such a crystal may hop as small polarons, which are left out.", "Coordinates of k are in the reciprocal axes of the conventional cell.", "The remaining notes are on the crystal's structure and ground state.", "In our tests on oxides, the gap in r²SCAN with a U missed measured ones by 0.5 eV on average, and was about as often too wide as too narrow.", "r²SCAN+U can choose the wrong magnetic order, or give one to a crystal that really has none."], "caution": "Some of these results are doubtful; see the notes after them.", "structure": {"cell": {"a": 9.797, "b": 8.998, "c": 5.291, "beta": 98.84}, "sites": [["Mg", "4e", 0, 0.2215, 0.25], ["Mn", "4e", 0, 0.591, 0.25], ["V", "8f", 0.1986, 0.0979, 0.7926], ["O", "8f", 0.1125, 0.2373, 0.6097], ["O", "8f", 0.1174, 0.4055, 0.1317], ["O", "8f", 0.1396, 0.0724, 0.1106]], "relaxed_in": "r²SCAN+U (U = 1.7 eV on Mn and 1 eV on V)", "starting_structure": "a calculated one from the Alexandria database"}, "values": {"electron_mass_mₑ": 7.9, "electron_masses_by_direction_mₑ": {"along [101]": 5.5, "along b": 6.9, "at 22° from c": 19}, "electron_density_of_states_mass_mₑ": 5.6, "effective_density_of_conduction_states_at_300_K_per_cm3": 3.4e+20, "conduction_bottom_at": "zone-boundary point k = (1, 0, 0)", "distance_to_the_next_conduction_band_of_its_spin_eV": 0.0, "distance_to_the_conduction_bottom_of_the_other_spin_eV": 0.92, "hole_mass_mₑ": 2.7, "hole_masses_by_direction_mₑ": {"at 9° from the normal to the bc plane": 2.3, "at 9° from c": 2.6, "along b": 3.2}, "hole_density_of_states_mass_mₑ": 2.4, "effective_density_of_valence_states_at_300_K_per_cm3": 9.4e+19, "valence_top_at": "near k = (0.25, 0, 0.2)", "distance_to_the_next_valence_band_of_its_spin_eV": 0.1, "distance_to_the_valence_top_of_the_other_spin_eV": 2.69}, "ground_state": {"method": "r²SCAN+U", "program": "dft", "energy_above_hull_meV_per_atom": 67, "magnetic_order": "ferromagnetic"}, "notes_on_the_results": {"notes": ["The gap of these bands, 0.84 eV, is well under HSE06's, 2.21, but HSE06 can overstate the gaps of such compounds, so either may be the nearer.", "The remaining notes are on the crystal's structure and ground state.", "Another structure of this formula, one from the Materials Project in space group Cm, lies 12 meV per atom below the crystal."], "on_the_method": {"known_error": "We have no test on magnets or on bands as narrow as its electrons', whose masses depend strongly on the functional and the U, and whose real carriers often hop as small polarons."}}, "run_times": {"this_property": ["r²SCAN+U single point with band energies, 6 runs (20 atoms, 224 k-points, spin-polarised): from 18 s (bands at 53 k-points) to 44 s (bands at 320 k-points) on 16 vCPUs (AMD EPYC), summing to 2.8 min.", "BoltzTraP2, band interpolation and Boltzmann transport (20 atoms, 8 bands, 379 irreducible k-points): 6 s on 4 vCPUs (AMD EPYC).", "Together these used 45 vCPU-minutes."]}}